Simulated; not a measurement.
{"formula": "MoFeP", "space_group": "P-62m", "property": "Bader charges", "method": {"name": "r²SCAN, with Bader's analysis of the density", "program": "our DFT code", "known_error": "In our tests on over 100 crystals, our DFT code's and VASP's mean charges of an element differed by 0.01 e in the median, and by about 0.3 e at most, in perchlorates, where our DFT code's match a calculation with all the electrons."}, "notes": ["Sites are numbered by element in the order of the structure's list, and are given only where an element's atoms differ by 0.05 e or more.", "A Bader charge is not an oxidation state: in a salt it's usually smaller, and in an alloy it also counts how the atoms share the space.", "Our own script averages the atoms' charges, and gives any maximum of the density on a bond between two like atoms of a non-metal or metalloid to those atoms.", "Electrons between the atoms, as in an electride, count as an atom's unless the density has a maximum there.", "The remaining notes are on the crystal's structure and ground state.", "r²SCAN puts the magnetic metals Cr, Fe and Co too low in energy beside many of their compounds, so one that has been made can seem unstable, most of all where that element is among its competing phases.", "r²SCAN can give a metal moments that are too large, or that the real one lacks, and can choose the wrong order."], "caution": "The crystal's structure or ground state is in some doubt; see the notes after the results.", "structure": {"cell": {"a": 5.81, "c": 3.758}, "sites": [["Mo", "3f", 0.4186, 0, 0], ["Fe", "3g", 0.751, 0, 0.5], ["P", "1a", 0, 0, 0], ["P", "2d", "1/3", "2/3", 0.5]], "relaxed_in": "r²SCAN", "starting_structure": "a calculated one from the Open Quantum Materials Database"}, "values": {"mean_charges_e": {"Mo": 0.78, "Fe": 0.21, "P": -0.99}, "charges_of_unlike_sites_e": {"P1": -0.94, "P2": -1.01}, "mean_basin_volumes_Å3": {"Mo": 13.1, "Fe": 9.8, "P": 13.7}}, "ground_state": {"method": "r²SCAN", "program": "our DFT code", "energy_above_hull_meV_per_atom": 39, "magnetic_order": "antiferromagnetic"}, "notes_on_the_results": {"notes": ["The remaining notes are on the crystal's structure and ground state.", "Another structure of this formula, one from the Materials Project in space group Pnma, lies 23 meV per atom below the crystal.", "A non-collinear magnetic order, of which none was calculated, is likely to be lower.", "In its magnetic order, a distortion strains the crystal by up to 0.5% and shifts atoms by up to 0.02 Å, which is averaged out in the structure that is given."]}, "run_times": {"this_property": ["Our DFT code, r²SCAN single point with Bader charges (18 atoms, 420 k-points, spin-polarised): 2.5 min on 16 vCPUs (Intel Xeon)."]}}